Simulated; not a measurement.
{"formula": "AgAlP2S6", "space_group": "Fdd2", "property": "piezoelectric response", "method": {"name": "r²SCAN, from the Berry phases and stresses of strained cells, the Born charges and the vibrations at Γ, at 0 K", "program": "dft", "known_error": "In our tests of r²SCAN on three crystals like wurtzite, d₃₃ was 2 to 20% from the measured one, and a soft crystal's coefficients, or those whose electrons' and atoms' parts largely cancel, can be much further off."}, "notes": ["The coefficients are the independent ones of one domain, in Voigt's notation, with x along a and y in the plane of a and b. e is for a held strain, and d for a free crystal. Both change sign in the inverted crystal.", "The remaining notes are on the crystal's structure and ground state.", "r²SCAN puts Cu's and Ag's filled d levels too high, so such a compound's gap is typically 0.6 to 1.1 eV too narrow, and can close."], "caution": "Some of these results are doubtful; see the notes after them.", "structure": {"cell": {"a": 7.941, "b": 10.835, "c": 20.786}, "sites": [["Ag", "8a", 0, 0, 0], ["Al", "8a", 0, 0, 0.3304], ["P", "16b", 0.1132, 0.4408, 0.671], ["S", "16b", 0.0054, 0.2762, 0.8421], ["S", "16b", 0.0205, 0.2442, 0.5043], ["S", "16b", 0.0297, 0.265, 0.6643]], "relaxed_in": "r²SCAN", "starting_structure": "a guess, made by putting other elements into another crystal's structure, and relaxing or resizing it with learned potentials"}, "values": {"largest_longitudinal_e_C_per_m2": 0.21, "largest_longitudinal_d_pC_per_N": 5.7, "largest_shear_d_pC_per_N": null, "size_of_hydrostatic_d_pC_per_N": 2.4, "largest_longitudinal_g_mV_m_per_N": 63.6, "largest_thickness_coupling_k2_percent": 0.8, "largest_shear_thickness_coupling_k2_percent": 1.2, "largest_clamped_film_e31f_C_per_m2": 0.18, "largest_harvesting_figure_GPa": 0.28, "e_C_per_m2": {"e15": -0.05, "e24": 0.14, "e31": 0.03, "e32": 0.2, "e33": 0.1}, "d_pC_per_N": null, "elastic_constants_GPa": {"C11": 25.2, "C12": 21.7, "C13": 14.4, "C22": 39.6, "C23": 25.6, "C33": 97.1, "C44": 21.7, "C55": 7.9, "C66": 20.1}}, "ground_state": {"method": "r²SCAN", "program": "dft", "energy_above_hull_meV_per_atom": 0, "magnetic_order": "none"}, "notes_on_the_results": {"notes": ["Strain coefficients, for a free crystal, as calculated but too unsure to count: d₁₅ = −6.2, d₂₄ = 6.5, d₃₁ = −5.7, d₃₂ = 8.5 and d₃₃ = −0.4 pC/N.", "The longitudinal e is largest in size along (x, y, z) = (0.00, 0.76, 0.65), at +0.21 C/m². Of that, −0.04 comes from the electrons with the atoms held, and +0.25 from the atoms' shifts.", "A plate's most nearly longitudinal thickness vibration has a coupling k² of up to 0.8%, with the plate's normal along (x, y, z) = (0.00, 0.90, 0.44). Along it, the static permittivity with the cell held is 9.6, and the stiffness against stretching is 51 GPa. A shear thickness vibration's k² is up to 1.2%, with the normal along b. Its motion is along (x, y, z) = (0.00, 0.00, 1.00), with an e of 0.14 C/m² in size and a stiffness at zero field of 21.7 GPa. The static permittivity along that normal is 8.8.", "In a film that its substrate holds in the plane, the transverse coefficient e₃₁,f, which is the charge on its faces for a stretch in the plane, is up to 0.18 C/m² in size, with the film's normal along c. With that normal, e₃₁,f is +0.18 C/m² for a stretch along (x, y, z) = (0.00, 1.00, 0.00), against +0.02 for one across that. Of the +0.18, +0.03 comes from the electrons with the atoms held, and +0.15 from the atoms' shifts, to which the vibration at 224 cm⁻¹ (82% S and 16% P, by kinetic energy) gives +0.22. The harvesting figure e₃₁,f²/ε is up to 0.28 GPa, with the normal along (x, y, z) = (0.35, 0.00, 0.94), where the film's relative permittivity is 12.3.", "The strain coefficients d are too unsure to count one by one, since together they would change by more than a quarter with C₁₁, C₂₂, … C₆₆ each 1 GPa stiffer and the vibrations stiffer by their likely error. Most of that change comes from the vibrations, the lowest of which is at 28 cm⁻¹. So stiffened, the largest shear coefficient would be 10.5 pC/N. The largest longitudinal d is less sensitive, and is 5.7 pC/N in size, with the field along (x, y, z) = (0.00, 0.82, 0.57). A plate's largest voltage coefficient g is less sensitive, and is 63.6 mV m/N in size, with the field along (x, y, z) = (0.00, 0.85, 0.52). The hydrostatic coefficient, which is the polarisation that an equal pressure on all sides gives, is less sensitive, and is 2.4 pC/N in size. The least principal strain coefficient for a field along the polar axis is too unsure to count as a result, since a small error in the forces would change it by more than a quarter.", "Those oversensitive figures came out as follows: the largest shear coefficient 14.3 pC/N and the least principal strain coefficient −5.7 pC/N.", "The remaining notes are on the crystal's structure and ground state.", "Only estimates put some other structures of this formula higher, so one may still be lower. They rest on stored DFT results in the DFT code's r²SCAN+rVV10, shifted by a fit to the scale of the DFT code's r²SCAN. Only the shift depends on structures that a learned potential relaxed."]}, "run_times": {"this_property": ["r²SCAN DFPT Γ-point phonons, permittivity and Born charges with their ground state (20 atoms, 32 k-points, further k-points of its own for the field's response): 69 s on 16 vCPUs (Intel Xeon).", "r²SCAN single point with Berry-phase polarisation (20 atoms, 4×4×4 k-mesh): 19 s on 4 vCPUs (Intel Xeon).", "r²SCAN single point with Berry-phase polarisation, 6 runs (20 atoms, 4×4×4 k-mesh): 12 to 21 s each on 16 vCPUs (Intel Xeon), summing to 92 s.", "Together these used 44 vCPU-minutes."]}}